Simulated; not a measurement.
{"formula": "CaY2BiO6", "space_group": "R3", "property": "Bader charges", "method": {"name": "r²SCAN, with Bader's analysis of the density", "program": "our DFT code", "known_error": "In our tests on over 100 crystals, our DFT code's and VASP's mean charges of an element differed by 0.01 e in the median, and by about 0.3 e at most, in perchlorates, where our DFT code's match a calculation with all the electrons."}, "notes": ["A Bader charge is not an oxidation state: in a salt it's usually smaller, and in an alloy it also counts how the atoms share the space.", "Our own script averages the atoms' charges, and gives any maximum of the density on a bond between two like atoms of a non-metal or metalloid to those atoms.", "The values leave out spin–orbit coupling.", "The remaining notes are on the crystal's structure and ground state.", "r²SCAN can choose the wrong magnetic order, or give one to a crystal that really has none."], "caution": "The crystal's structure or ground state is in some doubt; see the notes after the results.", "structure": {"cell": {"a": 5.832, "c": 15.132}, "sites": [["Ca", "3a", 0, 0, 0], ["Y", "3a", 0, 0, 0.2194], ["Y", "3a", 0, 0, 0.7198], ["Bi", "3a", 0, 0, 0.5071], ["O", "9b", 0.0399, 0.3679, 0.7813], ["O", "9b", 0.0571, 0.6802, 0.2772]], "relaxed_in": "r²SCAN", "starting_structure": "a calculated one from the Alexandria database"}, "values": {"mean_charges_e": {"Ca": 1.59, "Y": 2.23, "Bi": 2.1, "O": -1.36}, "mean_basin_volumes_Å3": {"Ca": 12.2, "Y": 12.9, "Bi": 16.6, "O": 15.7}}, "ground_state": {"method": "r²SCAN", "program": "our DFT code", "energy_above_hull_meV_per_atom": 79, "magnetic_order": "antiferromagnetic", "kind_of_order_is_decided_in_this_method": false}, "notes_on_the_results": {"notes": ["The remaining notes are on the crystal's structure and ground state.", "The magnetic order is undecided, since the lowest states are too close to rank with confidence.", "The gap depends on the order: in r²SCAN and on the same k-points, another state, with a net moment of 1.0 μB per formula unit, has a gap that is 0.35 eV narrower.", "Where a spin is spread over several atoms, as here, the gap in r²SCAN was typically about half of HSE06's in our tests.", "By the formula's charges, its Bi has a partly filled s shell, so in the real crystal those ions may split into two valences, and have no moments. In our tests the lowest forms of BaBiO₃, SrBiO₃ and BiO₂ had two Bi sites and no moments."]}, "run_times": {"this_property": ["Our DFT code, r²SCAN single point with Bader charges (20 atoms, 196 k-points, spin-polarised): 51 s on 16 vCPUs (AMD EPYC)."]}}